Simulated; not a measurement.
{"formula": "Zr2Fe3Ni", "space_group": "P6_3/mmc", "property": "Bader charges", "method": {"name": "r²SCAN, with Bader's analysis of the density", "program": "our DFT code", "known_error": "In our tests on over 100 crystals, our DFT code's and VASP's mean charges of an element differed by 0.01 e in the median, and by about 0.3 e at most, in perchlorates, where our DFT code's match a calculation with all the electrons."}, "notes": ["A Bader charge is not an oxidation state: in a salt it's usually smaller, and in an alloy it also counts how the atoms share the space.", "Our own script averages the atoms' charges, and gives any maximum of the density on a bond between two like atoms of a non-metal or metalloid to those atoms.", "Electrons between the atoms, as in an electride, count as an atom's unless the density has a maximum there.", "The remaining notes are on the crystal's structure and ground state.", "r²SCAN puts the magnetic metals Cr, Fe and Co too low in energy beside many of their compounds, so one that has been made can seem unstable, most of all where that element is among its competing phases.", "r²SCAN can give a metal moments that are too large, or that the real one lacks, and can choose the wrong order."], "caution": "The crystal's structure or ground state is in some doubt; see the notes after the results.", "values": {"mean_charges_e": {"Zr": 1.32, "Fe": -0.55, "Ni": -0.99}, "mean_basin_volumes_Å3": {"Zr": 14.3, "Fe": 14.5, "Ni": 15.2}}, "structure": {"cell": {"a": 4.948, "c": 8.241}, "sites": [["Zr", "4f", "1/3", "2/3", 0.0628], ["Fe", "6h", 0.831, 0.662, 0.25], ["Ni", "2a", 0, 0, 0]], "relaxed_in": "r²SCAN", "starting_structure": "a calculated one from the Alexandria database"}, "ground_state": {"method": "r²SCAN", "program": "our DFT code", "energy_above_hull_meV_per_atom": 61, "magnetic_order": "antiferromagnetic", "kind_of_order_is_decided_in_this_method": false}, "notes_on_the_results": {"notes": ["The remaining notes are on the crystal's structure and ground state.", "The magnetic order is undecided, since the lowest states are too close to rank with confidence."]}, "run_times": {"this_property": ["Our DFT code, r²SCAN single point with Bader charges (12 atoms, 600 k-points, spin-polarised): 92 s on 16 vCPUs (Intel Xeon)."]}}